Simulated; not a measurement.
{"material": "A free film of tetragonal (P4₂/nmc) HfO2 with (110) faces, 2 layers of cations thick, at its crystal's own lattice, with 2 × (H2O taken up) on each face of the cell", "series": ["A free film of tetragonal (P4₂/nmc) HfO2 with (110) faces, 2 layers of cations thick, at its crystal's own lattice, with both faces ended alike. What changes is the ending.", "A free film of tetragonal (P4₂/nmc) HfO2 with (110) faces, at its crystal's own lattice, with 2 × (H2O taken up) on each face of the cell. What changes is the thickness.", "A free film of HfO2 with faces that come from the fluorite cube's {100}, 2 layers of cations thick, at its crystal's own lattice, with 2 × (H2O taken up) on each face of the cell. What changes is the phase and its face.", "A free film of a compound in the phase tetragonal (P4₂/nmc) with (110) faces, 2 layers of cations thick, at its crystal's own lattice, with 2 × (H2O taken up) on each face of the cell. What changes is the compound."], "method": "Plane-wave PAW DFT in VASP 6.6.1, with static nuclei and a 600 eV cutoff, on a neutral periodic film of Hf4O12H8 with 14 Å of vacuum and a dipole correction. It was cut from the crystal's r²SCAN+rVV10 structure (indexed on a cell of 3.565, 3.565 and 5.157 Å at 90.0°, 90.0° and 90.0°), with a face of 5.042 × 5.157 Å at 90.0°. Energies are on a 2×2 k-mesh that is shifted off Γ. Levels are on a 2×2 one with Γ, which can miss a band's edge, and so are HSE06's energies, as differences from r²SCAN+rVV10's. One-shot HSE06 is HSE06's energy and levels on r²SCAN+rVV10's orbitals, without self-consistency. There is no vibrational energy, substrate or electrode. The learned potential PET-MAD, with an electrostatic term of ours, relaxed 543 arrangements of a face on 1 cut of the crystal, with the inside held, and then 27 whole films. With its steps, r²SCAN+rVV10 relaxed 2 structures, and this is the lowest that keeps the phase. The others ended +0.08 eV from it. No larger cell was searched, and no other phase unless the film fell into it. Every atom was free, with no symmetry. The other functionals' values are single points on that structure and on its crystal's. By our own marks, a film keeps its phase if at most a twentieth of its middle layers' bonds break, as few are new, and as vectors they lie within 0.3 Å of the crystal's on average, and keep 40% of the differences between their lengths. A bond that moves by over 1.2 Å counts as broken.", "known_errors": ["r²SCAN+rVV10's adsorption energies of water, with no vibrations, against 10 heats measured on oxides' powders: 39% off on average (our mark is 25%), and 10 are too large in size; the changes between them are 59% off (mark 50%), and 26 of 33 go the right way. This missed our marks.", "r²SCAN+rVV10's adsorption energies of water and ammonia, with no vibrations, against 6 from thermal desorption off single faces of TiO2 and MgO: 24% off on average (our mark is 25%), and 5 are too large in size; the changes between them are 40% off (mark 50%), and 6 of 6 go the right way. This met our marks.", "r²SCAN+rVV10's surface energies with water, against 7 measured on powders: 62% off on average (our mark is 25%), and 0 are too large in size; the changes between them are 92% off (mark 50%), and 13 of 17 go the right way. This missed our marks.", "The crystals' ionisation energies in HSE06, one-shot or self-consistent, against 9 from photoemission on oxides and GaN: 7% off on average (our mark is 10%), and 3 are too large in size; the changes between them are 71% off (mark 50%), and 24 of 27 go the right way. This missed our marks.", "A search with twice the effort, from another seed, found a lower form, by over 0.02 J/m², in 3 of 34 films with an ending or moved ions that keep their phase. The largest gain was 0.09 J/m², or 8% of their mean surface energy.", "The records give the forms so found, but a film with no such start may have missed as much.", "With hydrogen on the faces, the levels depend on which of several nearly tied arrangements is lowest. In 33 of our first 94 watered films with several forms, those within 0.1 eV of each other differed by over 0.5 eV in the vacuum's step, and by up to 1.9 eV, or 30% of an ionisation energy.", "In PBEsol, Quantum ESPRESSO's energies for each area differ from VASP's by 1.1% on average, in 82 of our bare films.", "On average over the 348 of our bare HfO2 films that had both, one-shot HSE06 differs from self-consistent HSE06 by 0.3% in the energy for each area, +0.05 eV (+0.6%) in the ionisation energy and +0.13 eV (+2.5%) in the gap.", "Another code, our DFT code, with its own PAW files, puts the polar, antipolar and tetragonal crystals' r²SCAN+rVV10 energies over the monoclinic's within 2.1 meV per cation of VASP's, and within 3.5%."], "doubts": ["Some of these results are doubtful; see the notes after them."], "thickness_at_the_crystal's_density_nm": 0.5, "r²SCAN+rVV10_phase": "Of the 16 bonds that its middle has as cut, it has broken 0, and it has made 0 new. As vectors they lie 0.12 Å from the crystal's, and have 109% of the differences between their lengths. The coordination there is 7.1. So it keeps its phase.", "energies": {"about": "The film's energy over that of its crystal and the gases, for the area of its two faces, so it's their mean. The cell takes up 4 H2O, as free molecules at 0 K.", "surface_energy_J_per_m2": {"r²SCAN+rVV10": -0.241, "r²SCAN": -0.269, "PBEsol": -0.308, "LDA": -0.652, "one-shot HSE06": -0.128, "HSE06": -0.131}, "the_compound's_usual_phase": "monoclinic (P2₁/c)", "the_film's_energy_over_that_phase's_crystal_and_the_gases_meV_per_cation": {"r²SCAN+rVV10": -68.1, "r²SCAN": -71.0, "PBEsol": -115.4, "LDA": -414.6, "one-shot HSE06": 51.8, "HSE06": 48.3}, "its_own_crystal's_part_of_that_meV_per_cation": {"r²SCAN+rVV10": 127.8, "r²SCAN": 147.5, "PBEsol": 134.8, "LDA": 114.6, "one-shot HSE06": 155.5, "HSE06": 154.7}, "coverage": "7.69 × (H2O taken up) per nm²", "energy_of_the_change_from_the_bare_film_eV": {"for": "each (H2O taken up)", "r²SCAN+rVV10": -2.782, "r²SCAN": -2.603, "PBEsol": -2.494, "LDA": -3.0, "one-shot HSE06": -2.386, "HSE06": -2.381, "methods_agree_on_the_sign": "yes"}}, "r²SCAN+rVV10_stress": {"about": "The film's stress beyond its crystal's, as the mean of its two faces. It's positive where a face would shrink, and x is along the cell's first axis.", "surface_stress_N_per_m": {"xx": -0.69, "yy": -0.83, "xy": 0.01}}, "levels_eV": {"the_top's_vacuum_over_the_bottom's": {"r²SCAN+rVV10": -0.01, "r²SCAN": -0.01, "PBEsol": -0.01, "LDA": -0.01, "HSE06": -0.01}, "about_the_edges": "Against the vacuum beside each face. The film's own edges are its last filled and first empty levels, wherever in the film they lie. The crystal's edges are those of the bulk, placed by the mean potential at the middle layers' cations, so they leave out surface states and confinement.", "the_film's_own_edges": {"r²SCAN+rVV10": {"top": {"ionisation_energy": 5.55, "electron_affinity": 0.71}, "bottom": {"ionisation_energy": 5.56, "electron_affinity": 0.72}, "gap": 4.84}, "one-shot HSE06": {"top": {"ionisation_energy": 6.31, "electron_affinity": 0.72}, "bottom": {"ionisation_energy": 6.32, "electron_affinity": 0.73}, "gap": 5.59}, "HSE06": {"top": {"ionisation_energy": 6.27, "electron_affinity": 0.74}, "bottom": {"ionisation_energy": 6.28, "electron_affinity": 0.74}, "gap": 5.53}}, "the_crystal's_edges": {"r²SCAN+rVV10": {"top": {"ionisation_energy": 5.79, "electron_affinity": 0.62}, "bottom": {"ionisation_energy": 5.8, "electron_affinity": 0.63}, "gap": 5.17}, "one-shot HSE06": {"top": {"ionisation_energy": 6.5, "electron_affinity": 0.16}, "bottom": {"ionisation_energy": 6.51, "electron_affinity": 0.16}, "gap": 6.34}, "HSE06": {"top": {"ionisation_energy": 6.49, "electron_affinity": 0.24}, "bottom": {"ionisation_energy": 6.49, "electron_affinity": 0.25}, "gap": 6.24}}, "change_in_the_crystal's_ionisation_energy_from_the_bare_film_as_the_faces'_mean": {"r²SCAN+rVV10": -1.88, "one-shot HSE06": -1.89, "HSE06": -1.91, "methods_agree_on_the_sign": "yes"}}, "r²SCAN+rVV10_structure": {"about": "Coordinations are Hoppe's effective ones, with their weighted bond lengths. An anion's charge is Bader's, with its hydrogens'. A face's anions are those down to 1.2 Å under its outer layer of cations.", "space_group_within_0.05_A": "P2_1/c", "its_cut_leaves_two_like_faces": true, "the_crystal": {"coordination": 6.8, "bond_A": 2.143, "bader_charge_e": 2.67, "anions": ["8 O on 4 cations at 2.21 Å, -1.33 e"]}, "layers_of_cations_from_the_top": {"coordination": [7.0, 7.1], "bond_A": [2.158, 2.159], "bader_charge_e": [2.69, 2.69]}, "spacings_between_them_A": [2.542], "their_changes_from_the_crystal's_percent": [0.8], "each_face's_anions_and_any_foreign_ones_inside": {"top": ["2 O on 4 cations at 2.22 Å, -1.32 e", "4 OH on 2 cations at 2.20 Å, -0.69 e"], "bottom": ["2 O on 4 cations at 2.22 Å, -1.32 e", "4 OH on 2 cations at 2.20 Å, -0.69 e"]}, "cell_A": [[5.042, 0.0, 0.0], [0.0, 5.157, 0.0], [0.0, 0.0, 20.7]], "fractional_positions": {"H": "0.7471 0.7479 0.6616; 0.7542 0.2477 0.6616; 0.4455 0.0216 0.6248; 0.0554 0.5217 0.6247; 0.9456 0.9844 0.3754; 0.5549 0.4845 0.3754; 0.2458 0.2577 0.3384; 0.2545 0.7576 0.3384", "O": "0.6891 0.8201 0.6213; 0.8119 0.3201 0.6213; 0.3163 0.1569 0.6125; 0.1846 0.6570 0.6125; 0.7518 0.6998 0.5041; 0.7488 0.1998 0.5041; 0.2529 0.3078 0.4959; 0.2475 0.8078 0.4958; 0.6844 0.3492 0.3875; 0.8161 0.8491 0.3875; 0.1886 0.1862 0.3789; 0.3119 0.6861 0.3788", "Hf": "0.4990 0.4868 0.5615; 0.0020 0.9869 0.5614; 0.9985 0.5197 0.4386; 0.5021 0.0197 0.4386"}}, "notes_on_the_results": {"doubts": ["The bare film keeps this phase only while its symmetry is held, and the ending's energy counts from that held film."]}, "run_times": ["a crystal's r²SCAN+rVV10 relaxation in VASP, with steps from PET-MAD, 6 runs (12 atoms): 264 to 519 s each on 8 vCPUs (AMD EPYC).", "a search of the faces with the learned potential PET-MAD, 5 runs (12 to 24 atoms): 119 to 252 s each on 16 vCPUs (AMD EPYC, Intel Xeon).", "a film's r²SCAN+rVV10 relaxation in VASP, with steps from PET-MAD, 6 runs (12 atoms): 204 to 1,784 s each on 8 vCPUs (AMD EPYC, Intel Xeon).", "a film's r²SCAN+rVV10 relaxation in VASP, with steps from PET-MAD, 2 runs (24 atoms): 155 to 204 s each on 16 vCPUs (AMD EPYC).", "relaxations with the learned potential PET-MAD, 2 runs (12 to 24 atoms): 24 to 32 s each on 8 vCPUs (AMD EPYC, Intel Xeon).", "a film's single points in VASP, in r²SCAN+rVV10, r²SCAN, PBEsol and the LDA, with Bader's charges by critic2 (24 atoms): 166 s on 16 vCPUs (Intel Xeon).", "a film's one-shot HSE06 single point in VASP, after one in r²SCAN+rVV10, 2 runs (12 to 24 atoms): 88 to 122 s each on 16 vCPUs (AMD EPYC).", "a film's HSE06 single point in VASP, after one in r²SCAN+rVV10, 2 runs (12 to 24 atoms): 290 to 389 s each on 16 vCPUs (AMD EPYC, Intel Xeon).", "a crystal's single points in VASP, in r²SCAN+rVV10, r²SCAN, PBEsol and the LDA, with Bader's charges by critic2, 2 runs (12 atoms): 212 to 288 s each on 8 vCPUs (AMD EPYC).", "a crystal's one-shot HSE06 single point in VASP, after one in r²SCAN+rVV10, 3 runs (12 atoms): 132 to 157 s each on 8 vCPUs (AMD EPYC).", "a crystal's HSE06 single point in VASP, after one in r²SCAN+rVV10 (12 atoms): 391 s on 16 vCPUs (Intel Xeon).", "a crystal's HSE06 single point in VASP, after one in r²SCAN+rVV10, 2 runs (12 atoms): 583 to 947 s each on 32 vCPUs (AMD EPYC).", "a crystal's r²SCAN+rVV10 relaxation in VASP, with steps from PET-MAD, 3 runs (12 to 24 atoms): 415 to 482 s each on 16 vCPUs (AMD EPYC).", "a crystal's single points in VASP, in r²SCAN+rVV10, r²SCAN, PBEsol and the LDA, with Bader's charges by critic2 (12 atoms): 176 s on 16 vCPUs (AMD EPYC).", "a film's single points in VASP, in r²SCAN+rVV10, r²SCAN, PBEsol and the LDA, with Bader's charges by critic2 (12 atoms): 200 s on 8 vCPUs (AMD EPYC).", "a molecule's r²SCAN+rVV10 relaxation in VASP, and its single points in the other functionals (3 atoms): 457 s on 16 vCPUs (AMD EPYC)."]}